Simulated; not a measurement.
{"material": "amorphous SiO₂/largely crystalline HfO₂ with an oxide layer of 75% Ti and 25% C", "family": "dipole layers between amorphous silica and largely crystalline hafnia", "design": {"dopant": "Ti", "codopant": "C", "share": 25}, "added_cations_1e14_per_cm2": {"C": 1.81, "Ti": 5.44}, "method": "Learned potentials made this structure. NEP89 quenched the two films, and PET-MAD relaxed them, and then, with every mass set to 25 u, melted the middle of the stack at 5000 K, held it at 3200 K for 4.5 ps, cooled it to 1400 K in 9 ps and then to 100 K, and relaxed it. r²SCAN at 500 eV (PAW, Γ point, dipole correction) then relaxed it for up to 12 steps, towards 0.12 eV/Å. Atoms tagged 0 stayed where the potentials put them, and those tagged 2 moved as one body. The undoped stacks' and crystalline oxides' values were calculated beforehand in the DFT code, with the same PAW files. A threshold shift is the vacuum step of a blank, which is the same stack with a layer of HfO₂, less this stack's. In trials with C alone, no chain of bonds joined the silica to the hafnia in 12 of 16 cells. The shift of such a cell is that of two separate faces with the oxide between them, and not of a bonded gate stack. About half of the carbon was free CO₂.", "check_against_measurements": "This method missed its check: for six elements, differences between mean shifts were 0.32 V off, where 0.25 was allowed and predicting no change gives 0.44. That supports a large change's direction, and not its size. The other quantities are unchecked. No measured shift was compared for C. Measured with Ti alone, in other stacks: about +0.25 V for 1 nm of its oxide (Maeng et al., Applied Physics Letters 96, 082905, 2010).", "limits": "There is no silicon channel, gate metal or fixed charge, and the layer was put at the interface by hand. The potentials have no explicit long-range electrostatics. PET-MAD's energies favour large dipoles more than r²SCAN's do, so it probably exaggerates differences between layers. The slab's free faces can set its gap. The melt's height is fixed by an assumed volume for each oxide, which the added thickness mostly repeats.", "note": "This is one small glass. Its step scatters from glass to glass by 0.6 to 1.2 V, depending on the layer, so only the mean of many is a prediction. A state's shares are as the DFT code divides it among the atoms, and another division would give other shares.", "zero_of_the_shifts": "The blank only adds HfO₂ to HfO₂, which should shift nothing, yet its vacuum step lies 0.26 ± 0.05 V from that of the stack with no layer, for an unknown cause. So the zero of these shifts is unsure by about that much, and those from the blank were mostly more negative than the measured ones. This layer's mean shift is negative from the blank and positive from the stack with no layer, so the calculation doesn't show which way it moves a threshold.", "threshold_shift_of_all_cells_V": {"mean": -0.143, "standard_error": 0.059, "cells": 124, "mean_from_the_stack_with_no_layer": 0.131}, "r2SCAN": {"vacuum_step_hafnia_less_silica_eV": -1.407, "slab_gap_eV": 3.441, "highest_filled_state_shares": {"O": 0.93, "Si": 0.0, "Hf": 0.05, "Ti": 0.02, "C": 0.0}, "lowest_empty_state_shares": {"O": 0.2, "Si": 0.0, "Hf": 0.04, "Ti": 0.75, "C": 0.0}, "threshold_shift_V": -0.37, "largest_force_left_eV_per_angstrom": 0.1, "dopants": {"C": {"effective_coordination_number": 2.84, "oxygen_bond_angstrom": 1.272, "share_of_its_oxygens_on_Si": 0.33, "share_of_its_oxygens_on_Hf": 0.33}, "Ti": {"effective_coordination_number": 4.14, "oxygen_bond_angstrom": 1.85, "share_of_its_oxygens_on_Si": 0.32, "share_of_its_oxygens_on_Hf": 0.64}}, "Si_O_Si_bridges": 43, "oxygens_on_one_Si": 10, "O_O_bonds": 0}, "structure_from_the_learned_potentials": {"cell_angstrom": [10.5, 10.5, 30.0], "elements": "O O Si O Si Si Si O O O O Si O O O O O O O Si O Si O Si O Si Si O O Si O Si O O O O O Si O O Si O Si Si O O Si O O O O Si Si O O O Si O Si O O O O O O O O Si O Si Si O O O O O Hf O O Hf Hf Hf O O Hf O O O O O Hf O O Hf Hf Hf Hf O O O O O Hf O Hf O O O Hf O O O O O O O Hf Hf Hf Hf Hf O Hf Hf O O O O O O Hf O O Hf O O O Hf O O Hf O O O Ti O Ti O O O O Ti O O O Ti O O O C Ti Ti C O O O O O", "tags": "101011100100100101101010100100100100001110111010000001001110011101100010112121111111211222211212121111211221211222221111112121111111211112211111111111111111111111111111", "positions_angstrom": [[3.616, 1.535, 10.34], [4.858, 1.587, 7.866], [4.989, 6.875, 9.723], [4.294, 5.002, 6.945], [0.334, 3.022, 11.921], [3.163, 2.584, 11.554], [9.897, 7.488, 11.963], [9.667, 4.363, 6.349], [8.791, 8.791, 8.492], [1.693, 3.049, 11.033], [9.619, 6.216, 8.012], [8.195, 3.984, 6.97], [4.141, 6.152, 10.86], [8.882, 0.385, 5.398], [7.023, 5.058, 6.614], [9.729, 3.569, 10.874], [2.601, 3.229, 6.133], [1.889, 10.143, 12.788], [7.35, 2.455, 10.565], [2.325, 1.642, 6.234], [10.063, 4.778, 16.136], [7.65, 1.052, 6.244], [10.022, 7.388, 10.34], [9.894, 7.629, 8.749], [4.192, 9.546, 11.729], [5.708, 5.776, 7.202], [1.197, 8.036, 6.473], [0.752, 6.805, 12.584], [0.794, 8.129, 8.07], [0.125, 5.529, 6.919], [5.923, 8.006, 10.419], [8.999, 10.402, 8.498], [2.305, 1.253, 7.837], [5.911, 1.501, 15.837], [0.942, 1.291, 5.491], [7.701, 0.554, 7.796], [5.988, 5.991, 8.789], [3.509, 1.893, 8.744], [6.324, 0.072, 10.397], [5.868, 5.681, 12.76], [4.401, 5.239, 12.174], [0.524, 9.231, 5.62], [5.689, 9.353, 11.23], [3.299, 9.462, 13.095], [0.649, 3.908, 13.264], [8.339, 3.732, 8.567], [2.05, 6.655, 13.568], [3.242, 3.494, 8.753], [4.696, 9.592, 7.31], [5.389, 7.23, 6.54], [7.774, 2.646, 6.191], [4.857, 0.524, 6.609], [4.173, 8.086, 7.218], [8.478, 6.837, 12.452], [3.883, 7.493, 8.711], [3.593, 0.827, 5.625], [8.278, 3.736, 10.197], [9.829, 9.041, 12.421], [7.497, 5.523, 12.517], [1.544, 5.079, 7.579], [6.196, 0.616, 5.71], [7.899, 0.649, 12.4], [4.327, 3.717, 11.639], [7.582, 4.955, 10.979], [0.556, 6.672, 5.852], [8.992, 0.443, 10.02], [3.1, 5.444, 13.161], [10.387, 0.167, 5.978], [2.803, 8.039, 6.357], [2.924, 4.26, 7.348], [7.64, 0.921, 10.77], [10.269, 0.291, 7.588], [7.46, 2.549, 20.185], [8.604, 0.898, 21.745], [6.114, 4.448, 22.778], [10.251, 7.818, 16.937], [1.84, 6.194, 23.755], [5.034, 6.201, 21.376], [5.949, 2.401, 13.757], [8.394, 4.433, 19.591], [6.36, 2.675, 17.662], [0.039, 9.791, 17.022], [7.346, 9.803, 20.172], [8.55, 7.934, 21.715], [9.525, 0.945, 23.533], [4.7, 5.986, 17.373], [2.576, 2.717, 21.788], [6.113, 0.947, 22.786], [8.311, 2.695, 23.88], [3.169, 7.946, 23.717], [7.002, 6.2, 22.16], [9.808, 9.567, 19.182], [0.79, 2.198, 15.54], [1.84, 9.691, 23.759], [3.992, 7.973, 21.88], [7.003, 2.696, 22.161], [1.236, 2.808, 20.132], [8.309, 6.19, 23.876], [2.735, 4.094, 15.642], [0.471, 7.619, 20.162], [2.576, 9.722, 21.859], [9.62, 1.031, 17.58], [9.527, 4.446, 23.52], [6.012, 8.315, 15.124], [3.257, 4.428, 17.499], [3.165, 0.943, 23.706], [0.088, 2.687, 22.817], [9.818, 2.893, 19.369], [7.003, 9.697, 22.164], [8.491, 4.482, 21.701], [2.61, 6.183, 21.91], [8.308, 9.691, 23.886], [0.087, 6.193, 22.82], [0.087, 9.691, 22.828], [6.112, 7.947, 22.787], [0.8, 4.44, 24.593], [4.072, 4.411, 21.902], [4.118, 0.943, 21.793], [5.506, 9.996, 19.122], [6.156, 7.57, 16.946], [10.356, 2.876, 17.167], [4.464, 2.948, 17.818], [9.525, 7.946, 23.529], [8.868, 7.707, 19.503], [3.167, 4.447, 23.705], [2.957, 7.883, 20.09], [0.751, 0.882, 20.339], [5.089, 9.631, 21.32], [6.365, 3.606, 15.642], [0.069, 10.07, 15.038], [5.301, 5.969, 19.322], [1.713, 9.766, 17.998], [0.8, 0.946, 24.602], [8.711, 0.88, 19.592], [5.419, 7.933, 19.002], [1.644, 3.144, 18.192], [5.222, 9.614, 17.105], [1.839, 2.692, 23.753], [0.798, 7.94, 24.6], [9.438, 5.896, 18.779], [1.428, 9.488, 19.93], [7.301, 6.3, 20.166], [8.327, 3.419, 17.232], [5.032, 2.721, 21.378], [0.565, 6.291, 16.637], [10.421, 1.551, 12.488], [1.733, 6.268, 20.021], [6.52, 4.461, 18.748], [6.603, 9.321, 12.638], [7.381, 6.101, 16.17], [4.094, 10.18, 14.308], [1.865, 3.115, 14.396], [0.915, 4.749, 20.554], [6.898, 0.882, 18.372], [3.584, 4.872, 19.759], [8.112, 4.674, 15.618], [2.896, 2.19, 13.132], [1.513, 6.564, 15.097], [8.092, 4.664, 13.766], [6.061, 2.492, 14.946], [5.546, 10.008, 15.349], [0.194, 10.405, 13.276], [7.281, 10.306, 13.168], [3.957, 0.611, 19.768], [7.752, 8.182, 17.905], [7.351, 10.446, 14.392], [1.766, 5.949, 18.033], [3.042, 7.924, 13.451]]}, "structure_after_r2SCAN": {"cell_angstrom": [10.5, 10.5, 30.0], "elements": "O O Si O Si Si Si O O O O Si O O O O O O O Si O Si O Si O Si Si O O Si O Si O O O O O Si O O Si O Si Si O O Si O O O O Si Si O O O Si O Si O O O O O O O O Si O Si Si O O O O O Hf O O Hf Hf Hf O O Hf O O O O O Hf O O Hf Hf Hf Hf O O O O O Hf O Hf O O O Hf O O O O O O O Hf Hf Hf Hf Hf O Hf Hf O O O O O O Hf O O Hf O O O Hf O O Hf O O O Ti O Ti O O O O Ti O O O Ti O O O C Ti Ti C O O O O O", "tags": "101011100100100101101010100100100100001110111010000001001110011101100010112121111111211222211212121111211221211222221111112121111111211112211111111111111111111111111111", "positions_angstrom": [[3.645, 1.491, 10.313], [4.858, 1.587, 7.866], [5.008, 6.888, 9.712], [4.294, 5.002, 6.945], [0.346, 3.005, 11.837], [3.173, 2.552, 11.49], [9.844, 7.419, 11.939], [9.667, 4.363, 6.349], [8.791, 8.791, 8.492], [1.706, 3.01, 10.952], [9.619, 6.216, 8.012], [8.195, 3.984, 6.97], [4.182, 6.181, 10.869], [8.882, 0.385, 5.398], [7.023, 5.058, 6.614], [9.746, 3.625, 10.834], [2.601, 3.229, 6.133], [1.866, 10.079, 12.495], [7.394, 2.451, 10.614], [2.325, 1.642, 6.234], [10.106, 4.477, 15.908], [7.65, 1.052, 6.244], [9.99, 7.321, 10.324], [9.894, 7.629, 8.749], [4.177, 9.382, 11.629], [5.708, 5.776, 7.202], [1.197, 8.036, 6.473], [0.675, 6.727, 12.571], [0.794, 8.129, 8.07], [0.125, 5.529, 6.919], [5.992, 8.013, 10.346], [8.999, 10.402, 8.498], [2.305, 1.253, 7.837], [5.869, 1.256, 15.683], [0.942, 1.291, 5.491], [7.701, 0.554, 7.796], [5.988, 5.991, 8.789], [3.509, 1.893, 8.744], [6.326, 0.096, 10.407], [5.862, 5.599, 12.775], [4.391, 5.218, 12.151], [0.524, 9.231, 5.62], [5.696, 9.336, 11.177], [3.228, 9.375, 12.96], [0.697, 3.858, 13.187], [8.339, 3.732, 8.567], [1.972, 6.569, 13.548], [3.242, 3.494, 8.753], [4.696, 9.592, 7.31], [5.389, 7.23, 6.54], [7.774, 2.646, 6.191], [4.857, 0.524, 6.609], [4.173, 8.086, 7.218], [8.439, 6.775, 12.47], [3.883, 7.493, 8.711], [3.593, 0.827, 5.625], [8.279, 3.739, 10.184], [9.76, 8.991, 12.322], [7.474, 5.453, 12.466], [1.544, 5.079, 7.579], [6.196, 0.616, 5.71], [7.954, 0.569, 12.401], [4.312, 3.706, 11.591], [7.544, 4.969, 10.907], [0.556, 6.672, 5.852], [9.002, 0.44, 10.017], [3.08, 5.433, 13.106], [10.387, 0.167, 5.978], [2.803, 8.039, 6.357], [2.924, 4.26, 7.348], [7.662, 0.912, 10.79], [10.269, 0.291, 7.588], [7.478, 2.293, 19.788], [8.72, 0.684, 21.419], [6.262, 4.18, 22.464], [10.244, 7.626, 16.926], [1.987, 5.926, 23.44], [5.186, 5.932, 21.094], [5.976, 2.131, 13.608], [8.492, 4.178, 19.248], [6.421, 2.406, 17.53], [0.174, 9.569, 16.787], [7.479, 9.498, 19.869], [8.704, 7.676, 21.399], [9.672, 0.678, 23.218], [4.764, 5.736, 17.102], [2.73, 2.466, 21.498], [6.26, 0.679, 22.471], [8.458, 2.427, 23.565], [3.317, 7.678, 23.402], [7.15, 5.932, 21.845], [9.931, 9.355, 18.941], [0.825, 1.936, 15.352], [1.988, 9.423, 23.444], [4.144, 7.711, 21.581], [7.151, 2.429, 21.846], [1.325, 2.538, 19.91], [8.456, 5.922, 23.561], [2.821, 3.898, 15.438], [0.572, 7.35, 19.843], [2.735, 9.446, 21.564], [9.704, 0.775, 17.317], [9.674, 4.178, 23.205], [5.952, 8.075, 14.831], [3.33, 4.181, 17.294], [3.313, 0.676, 23.391], [0.236, 2.42, 22.502], [9.912, 2.589, 19.169], [7.151, 9.43, 21.849], [8.617, 4.179, 21.381], [2.766, 5.915, 21.616], [8.456, 9.424, 23.571], [0.235, 5.925, 22.505], [0.234, 9.424, 22.513], [6.26, 7.68, 22.472], [0.948, 4.173, 24.278], [4.219, 4.14, 21.604], [4.264, 0.68, 21.495], [5.616, 9.703, 18.839], [6.166, 7.315, 16.629], [10.433, 2.631, 16.976], [4.527, 2.7, 17.631], [9.673, 7.678, 23.214], [8.99, 7.477, 19.097], [3.315, 4.18, 23.39], [3.076, 7.616, 19.81], [0.982, 0.603, 20.112], [5.234, 9.368, 21.03], [6.476, 3.313, 15.49], [0.246, 9.824, 14.816], [5.397, 5.732, 19.048], [1.847, 9.521, 17.738], [0.947, 0.678, 24.287], [8.767, 0.604, 19.264], [5.501, 7.671, 18.735], [1.722, 2.893, 17.97], [5.213, 9.344, 16.85], [1.986, 2.425, 23.438], [0.946, 7.672, 24.285], [9.572, 5.602, 18.362], [1.57, 9.22, 19.664], [7.469, 6.058, 19.843], [8.403, 3.18, 17.123], [5.176, 2.453, 21.086], [0.475, 6.028, 16.602], [10.424, 1.539, 12.395], [1.84, 6.008, 19.786], [6.587, 4.245, 18.485], [6.567, 9.31, 12.602], [7.467, 5.862, 15.93], [4.031, 10.099, 14.165], [1.867, 2.944, 14.268], [1.001, 4.495, 20.305], [6.998, 0.551, 18.059], [3.689, 4.635, 19.493], [8.176, 4.409, 15.421], [2.925, 2.066, 13.025], [1.433, 6.379, 15.068], [8.12, 4.457, 13.58], [6.092, 2.22, 14.801], [5.522, 9.783, 15.125], [0.207, 10.338, 13.1], [7.335, 10.213, 13.146], [4.103, 0.347, 19.479], [7.756, 7.965, 17.588], [7.455, 10.249, 14.375], [1.831, 5.684, 17.826], [2.884, 7.899, 13.466]]}, "run_times": ["melt and quench of 2 cells with the learned potential PET-MAD, 64 runs (168 atoms): 2,254 to 6,858 s each on 4 vCPUs (AMD EPYC, Intel Xeon).", "r²SCAN relaxation, 124 runs (168 atoms): 97 to 1,110 s each on 16 vCPUs (AMD EPYC, Intel Xeon).", "HSE06 single point, 4 runs (168 atoms): 434 to 783 s each on 16 vCPUs (AMD EPYC, Intel Xeon)."]}